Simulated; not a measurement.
{"formula": "InAlAs2", "space_group": "R3m", "property": "point defect", "of": {"defect": "In on Al's site"}, "method": {"name": "DD-RSH-CAM supercell at one k-point, with the atoms held where r²SCAN+rVV10 left them after a search in PBEsol, and corrected for its size", "program": "VASP 6.6.1, with our DFT code for the band gap and the permittivities, and pydefect 0.10.1 for the correction", "known_error": "This sort of defect wasn't checked systematically, but donors' levels deeper than 0.1 eV were 0.4 eV from measured ones on average, and anion vacancies' 0.2 eV."}, "notes": ["Charges from +2 to −2 were calculated, in a supercell of 48 atoms whose images lie 11.0 Å apart. There, at one mean-value k-point, away from Γ, VASP relaxed 15 defect structures with PBEsol, and then, with r²SCAN+rVV10, the best at each charge that the defect held. A relaxation stops, often at its first step in the second functional, once it is predicted to gain under 4 meV more in the first or 8 meV in the second, and that gain is counted. One that runs out of steps may have up to 50 meV left. The size correction (after Kumagai and Oba) uses a static permittivity of 12.2.", "An electron that might trap itself beside it wasn't sought. Only the nearest neighbours are listed, so longer bonds may be left out."], "caution": "The crystal's structure or ground state is in some doubt; see the notes after the results.", "values": {"host_band_gap_eV": 1.53, "stable_charges": [0], "transition_levels": []}, "structure": {"cell": {"a": 4.149, "c": 20.368}, "sites": [["In", "3a", 0, 0, 0], ["Al", "3a", 0, 0, 0.4989], ["As", "3a", 0, 0, 0.1293], ["As", "3a", 0, 0, 0.6186]], "relaxed_in": "r²SCAN+rVV10", "starting_structure": "a guess, made by putting other elements into another crystal's structure, and relaxing or resizing it with learned potentials"}, "ground_state": {"method": "r²SCAN+rVV10", "program": "our DFT code", "energy_above_hull_meV_per_atom": 25, "magnetic_order": "none"}, "notes_on_the_results": {"notes": ["VASP then ran DD-RSH-CAM on one of the defect's structures and on the perfect cell, with the atoms held. Those are the states that were stable in r²SCAN or might become so, and the hybrid hasn't tested any other charge. The valence-band top is the perfect cell's highest level, moved by r²SCAN's step from its k-point to the true top, and the gap of 1.5 eV is DD-RSH-CAM's by our DFT code. DD-RSH-CAM's share of exact exchange falls from 100% at short range to 10% at long range, which is the inverse of the crystal's electronic permittivity, and is half way between at 0.4 Å.", "The defect is neutral at every Fermi level, with no level found in the gap. No positive state was found to be stable in the gap. No negative state was found to be stable in the gap.", "Counting from the valence-band top, the study from r²SCAN+rVV10's energies, in HSE06's gap of 1.4 eV, has no level in the gap.", "At a charge of 0, it has 4 As at 2.60 to 2.66 Å, where Al had 4 As at 2.44 to 2.51 Å.", "The remaining notes are on the crystal's structure and ground state.", "The crystal lies 25 meV per atom above another structure of this formula, one from Alexandria in space group I-42d.", "At its size, the gap in r²SCAN+rVV10 is typically 20 to 40% too narrow, by our tests, and can be under half the real one."]}, "run_times": {"this_property": ["Our DFT code, r²SCAN DFPT permittivity and Born charges with their ground state (4 atoms, 256 k-points, 1,372-point k-mesh for the density and further k-points of its own for the field's response): 79 s on 4 vCPUs (AMD EPYC).", "Our DFT code, RPA@r²SCAN dielectric matrix at one q-point with its ground state (4 atoms, 4 k-points, 908 empty bands, 150 eV screening cutoff): 7 s on 16 vCPUs (AMD EPYC).", "Our DFT code, DD-RSH-CAM single point (4 atoms, 196 k-points): 33 s on 16 vCPUs (AMD EPYC).", "Our DFT code, DD-RSH-CAM's screened stand-in single point with band energies (4 atoms, 196 k-points, bands at 1 k-point): 30 s on 16 vCPUs (AMD EPYC).", "Our DFT code, r²SCAN single point, 2 runs (4 atoms): 5 s (108 k-points) and 5 s (392 k-points) on 4 vCPUs (AMD EPYC).", "Our DFT code, r²SCAN single point with band energies, 3 runs (4 atoms): from 5 s (108 k-points, bands at 68 k-points) to 6 s (196 k-points, bands at 4 k-points) on 4 vCPUs (AMD EPYC), summing to 17 s.", "Our DFT code, HSE06 single point with band energies (4 atoms, 196 k-points, bands at 1 k-point): 26 s on 16 vCPUs (AMD EPYC).", "Our DFT code, r²SCAN DFPT Γ-point phonons, permittivity and Born charges with their ground state (4 atoms, 256 k-points, 1,372-point k-mesh for the density and further k-points of its own for the field's response): 38 s on 16 vCPUs (AMD EPYC).", "pydefect, finite-size charge corrections, 14 runs: 2 s each on 4 vCPUs (Intel Xeon), summing to 28 s.", "Its runs, timed or not, include those on the perfect crystal, and the semilocal search for the defect's structures."]}}